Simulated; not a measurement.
{"formula": "Na3Pu2ZrS6", "space_group": "C2/m", "property": "relaxed structure and formation energy", "method": {"name": "r²SCAN", "program": "dft", "known_error": "On compounds of Pa to Cm in our tests, with or without rVV10, it missed over 50 measured formation enthalpies by 0.07 to 0.08 eV per atom and 147 volumes by 2.2% on average."}, "notes": ["A learned potential took the relaxation's first steps, and DFT finished it. No distortion of lower symmetry was looked for, except any that an order of spins or orbitals brings, so the crystal may be unstable against one.", "The values with spin–orbit coupling rest on a further run, with no atom moved and the spins started along c. All the others leave it out. With Pa to Cm we haven't tested the coupling's effect on the formation energy against measurement, and it can differ much between functionals and between programs.", "The hull is built from a list of measured and predicted phases of these elements, in the same method. Most of those were relaxed by a learned potential and then loosely by DFT, which in a few left the potential's cell as it was.", "In our tests the cohesive energies of 22 transition metals missed by 0.4 eV per atom on average, and a compound carries its elements' errors in proportion.", "In our tests the cohesive energies of Th to Cm missed by up to 1 eV per atom.", "The density takes Pu's mass number as 244.", "The states at the Fermi level are averaged over about 0.1 eV.", "A label such as Na1 counts that element's sites, in the structure's order.", "Our list of phases has no other structure of this formula, so none was compared.", "A partly filled 5f shell has several states in r²SCAN, and a calculation can end in one that is up to 0.1 eV per atom above the lowest, with another gap and another ranking of the magnetic orders. In our tests, r²SCAN's volumes for metals with moments on plutonium ran from 6% too small to 10% too large.", "The moments on plutonium are the spins alone, without the orbital moment, which opposes the spin and is usually as large or larger. The real moments on plutonium, and their order, may be quite different, and in many such metals they vanish. With five 5f electrons plutonium's real moment is about 1 μB at most, and with six it is zero, so a larger spin here doesn't mean a larger real moment.", "Plutonium has no stable isotope, so this crystal is radioactive.", "DFT can miss strong correlation in the 5f bands of plutonium, so the real states at the Fermi level may be quite different.", "r²SCAN can give a metal moments that are too large, or that the real one lacks, and can choose the wrong order."], "caution": "Some of these results are doubtful; see the notes after them.", "values": {"formation_energy_eV_per_atom": -1.863, "energy_above_hull_meV_per_atom": 13, "cohesive_energy_eV_per_atom": 4.62, "band_gap_eV": 0.0, "states_at_fermi_level_per_eV_per_atom": 0.38, "unenhanced_sommerfeld_coefficient_mJ_per_K2_per_mol_of_atoms": 0.88, "density_g_per_cm3": 5.15, "volume_Å3_per_atom": 22.6, "magnetic_order": "ferromagnetic", "kind_of_order_is_decided_in_this_method": false, "net_moment_μB_per_formula_unit": 11.0, "formation_energy_with_spin_orbit_eV_per_atom": -1.847, "band_gap_with_spin_orbit_eV": 0.0, "states_at_fermi_level_with_spin_orbit_per_eV_per_atom": 0.38, "dimensions_of_bonding": 3, "is_polar": false, "nearest_neighbours_Å": {"Zr–S": 2.63, "Pu–S": 2.79, "Na–S": 2.86}, "neighbours": {"Na1": "6 S (4 at 2.86 and 2 at 3.01 Å) [NaS₆ octahedron, angles 82 to 98°]", "Na2": "6 S (2 at 2.86, 2 at 2.88 and 2 at 3.02 Å) [NaS₆ octahedron, angles 81 to 96°]", "Pu": "6 S (2 at 2.79, 2 at 2.81 and 2 at 2.82 Å) [PuS₆ octahedron, angles 82 to 95°]", "Zr": "6 S (4 at 2.63 and 2 at 2.64 Å) [ZrS₆ octahedron]", "S1": "1 Zr at 2.64 Å, 2 Pu at 2.79 Å and 3 Na (2 at 2.88 and 1 at 3.01 Å)", "S2": "1 Zr at 2.63 Å, 2 Pu at 2.81 and 2.82 Å and 3 Na (2 at 2.86 and 1 at 3.02 Å)"}, "shortest_distances_of_other_pairs_Å": {"Na–Na": 3.95, "Pu–Zr": 3.96, "Pu–Pu": 3.97}, "lowest_mixture_of_other_formulas": [{"formula": "NaPuS2", "space_group": "R-3m", "share_of_atoms": 0.667, "formation_energy_eV_per_atom": -1.938, "structure_is_by_analogy": true}, {"formula": "Na2ZrS3", "space_group": "C2/m", "share_of_atoms": 0.25, "formation_energy_eV_per_atom": -1.718, "structure_is_from": "the Materials Project"}, {"formula": "ZrS", "space_group": "P-6m2", "share_of_atoms": 0.083, "formation_energy_eV_per_atom": -1.859, "structure_is_by_analogy": true}], "energy_above_that_mixture_meV_per_atom": 13}, "structure": {"cell": {"a": 6.836, "b": 12.004, "c": 7.006, "beta": 109.35}, "sites": [["Na", "2a", 0, 0, 0], ["Na", "4g", 0, 0.3324, 0], ["Pu", "4h", 0, 0.1661, 0.5], ["Zr", "2d", 0, 0.5, 0.5], ["S", "4i", 0.2605, 0, 0.7274], ["S", "8j", 0.2322, 0.3439, 0.7286]], "relaxed_in": "r²SCAN", "before_relaxation": {"source": "a calculated one from the Alexandria database", "space_group": "C2/m", "cell": {"a": 6.825, "b": 11.826, "c": 7.05, "beta": 108.89}, "sites": [["Na", "2a", 0, 0, 0], ["Na", "4g", 0, 0.3324, 0], ["Pu", "4h", 0, 0.1667, 0.5], ["Zr", "2d", 0, 0.5, 0.5], ["S", "4i", 0.2571, 0, 0.7244], ["S", "8j", 0.2345, 0.341, 0.7262]]}}, "notes_on_the_results": {"notes": ["Through its 6 S, each Na shares edges with 6 Na, 4 Pu and 2 Zr, and corners with 4 Pu and 2 Zr. Through its 6 S, Pu shares edges with 6 Na, 3 Pu and 3 Zr, and corners with 6 Na. Through its 6 S, Zr shares edges with 6 Na and 6 Pu, and corners with 6 Na.", "The formation energy is relative to bcc Na, distorted δ-Pu (not its usual form, antiferromagnetic in r²SCAN, unlike the real metal), ω-Zr (lower in r²SCAN than its usual form) and orthorhombic S₈.", "The magnetic order is undecided, since the lowest states are too close to rank with confidence."]}, "run_times": {"relaxation_and_ground_state": ["The learned potential PET-OMat, first guess at the structure, which DFT may not use (12 atoms): 8 s on 4 vCPUs (Intel Xeon).", "r²SCAN single point (12 atoms, 36 k-points, spin-polarised): 49 s on 4 vCPUs (AMD EPYC).", "r²SCAN single point, 17 runs (spin-polarised): from 24 s to 3.9 min (both of those: 24 atoms, 96 k-points, light settings) on 16 vCPUs, summing to 26 min.", "r²SCAN single point (48 atoms, 96 k-points, spin-polarised): 28 min on 32 vCPUs (AMD EPYC).", "r²SCAN relaxation (12 atoms, 160 k-points, spin-polarised, 6 steps): 2.3 min on 16 vCPUs (AMD EPYC).", "r²SCAN single point, with its SCF unconverged (48 atoms, 96 k-points, spin-polarised): 26 min on 16 vCPUs (Intel Xeon).", "r²SCAN single point with band energies, 2 runs (12 atoms, 384 k-points, spin-polarised): 98 s (bands at 272 k-points) and 2.1 min (bands at 20 k-points) on 16 vCPUs (Intel Xeon).", "r²SCAN single point with density of states (12 atoms, 80 k-points, 640-point k-mesh for the density of states, spin-polarised): 65 s on 16 vCPUs (Intel Xeon).", "r²SCAN+SOC single point with density of states (12 atoms, 80 k-points, 640-point k-mesh for the density of states): 8.2 min on 16 vCPUs (Intel Xeon).", "Together these used 33 vCPU-hours."]}}